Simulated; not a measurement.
{"formula": "Hf3RhIr2", "space_group": "P4/mmm", "property": "optical response and colour of a metal", "method": {"name": "r²SCAN", "program": "dft", "known_error": "In our tests on 21 metals, its reflectance near 633 nm missed the measured one by 4 percentage points in the median, but by 19 to 28 in copper, TiN and AuAl₂, and in an earlier test by 38 in VN."}, "notes": ["The spectrum is that of independent particles, without local fields or spin–orbit coupling. The free electrons' damping isn't calculated, but taken as 0.1 eV. The transitions between bands are smeared by 0.1 eV, and their lifetimes, which would smooth peaks and dips, are left out.", "A reflectance is a flat surface's at normal incidence, and the colour is that of its mirror reflection in daylight. They and ε are means over polarisations. The film is free-standing and has that mean ε, and the sunlight is AM1.5G. The sphere is far smaller than the wavelength, and a value for a range is a mean over photon energy. The dip is the lowest clear local minimum from 390 to 750 nm, and its place is only rough.", "The lowest plasmon is taken as the first energy at which ε₁ rises through zero with an ε₂ under 2, or under 5 if that zero is sharp. The strongest peak of energy loss can lie far higher. Over 8 eV ε₁ often grazes zero, so the plasmon can be many eV wide, and another zero could have counted. Its energy hasn't been tested against measurement."], "structure": {"cell": {"a": 3.357, "c": 9.224}, "sites": [["Hf", "1a", 0, 0, 0], ["Hf", "2g", 0, 0, 0.333], ["Rh", "1d", 0.5, 0.5, 0.5], ["Ir", "2h", 0.5, 0.5, 0.1674]], "relaxed_in": "r²SCAN", "starting_structure": "a calculated one from the Alexandria database"}, "values": {"unscreened_plasma_energy_of_free_electrons_eV": 6.28, "least_unscreened_plasma_energy_over_polarisations_eV": 4.57, "polarisation_of_plasmon_and_onset": "across c", "lowest_plasmon_eV": 15.94, "interband_onset_eV": null, "reflectance_percent": {"450 nm": 35, "550 nm": 45, "633 nm": 62, "650 nm": 63}, "permittivity_at_633_nm": {"ε1": -6.0, "ε2": 13}, "dip_in_reflectance": {"wavelength_nm": 490, "reflectance_percent": 31}, "interband_ε2": {"0.5 eV": 50, "0.75 eV": 34, "1 eV": 21, "1.25 eV": 17, "1.5 eV": 17, "2 eV": 12, "3 eV": 11, "5 eV": 14}, "plasmonic_quality_−ε1/ε2_at_633_nm": 0.46, "colour_CIELAB": {"L*": 74, "a*": 13, "b*": 15, "C*": 20}, "sunlight_absorbed_by_an_opaque_piece_percent": 39, "daylight_through_a_10_nm_film_percent": 41, "width_of_hyperbolic_range_eV": 0.0, "absorption_of_a_small_sphere_in_water_um2_per_um3": {"400 to 700 nm": 19, "700 to 1350 nm": 5.1}, "mean_interband_ε2_from_800_to_2500_nm": 26}, "ground_state": {"method": "r²SCAN", "program": "dft", "energy_above_hull_meV_per_atom": 105, "magnetic_order": "none"}, "notes_on_the_results": {"notes": ["The free electrons' plasma energy is 6.28 eV (7.0 across c and 4.6 along c). The plasmon is given for light polarised across c, where the crystal conducts best. That polarisation's ε₁ first rises through zero at 2.37 eV, but with an ε₂ of 5.0 that is too damped to count as a plasmon. With such a loss a zero counts only if its width is under a fifth of its energy, and this one's width is 0.52 eV. The lowest zero that is sharp, or has little loss, is the plasmon at 15.94 eV.", "Up to 8 eV, the mean ε₂ of the transitions between bands has local peaks of 17 at 4.4 eV and 11 at 6.9 eV. For light polarised across c, the ε₂ of the transitions between bands is already over 1 at 0.3 eV, the lowest energy that is looked at, so no onset is given. A clear window, in which it stays under 1 just above the plasmon, is looked for only where the plasmon lies under 5 eV.", "At 633 nm, depending on the polarisation, it reflects 66% across c and 56% along c, a contrast of 10 points.", "Between 0.5 and 5 eV, a small sphere of it in water absorbs with its most prominent peak at 2.24 eV, where its cross-section for each volume is 33 μm² per μm³ and ε is −2.6 + 5.4i for the polarisation that absorbs most. By 5 eV that cross-section has risen further, to 40. The sphere's plasmon needs ε₁ near −3.5 and a small ε₂.", "From 6.01 eV to 6.82 eV, ε₁ is negative for one polarisation and positive for another, and that is the widest of several such stretches. But to count as hyperbolic it has to be larger in size than ε₂ in both, and no such range is 0.05 eV wide. Within that stretch it comes nearest at 6.20 eV, where ε is −1.6 + 9.0i across c and 1.3 + 8.3i along c."]}, "run_times": {"this_property": ["r²SCAN single point with independent-particle optics (6 atoms, 588 k-points, 147-point k-mesh for the optics, 131 bands, k·p interpolation between the k-points): 79 s on 4 vCPUs (Intel Xeon)."]}}